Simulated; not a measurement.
{"material": "A free film of polar orthorhombic (Pca2₁) Hf0.5Zr0.5O2 with (001) faces, 8 layers of cations thick, at its crystal's own lattice, with 1 × (F⁻ added on the polarisation's positive face and O replaced by F on its negative one) in the cell", "series": ["A free film of polar orthorhombic (Pca2₁) Hf0.5Zr0.5O2 with (001) faces, at its crystal's own lattice, with 1 × (F⁻ added on the polarisation's positive face and O replaced by F on its negative one) in the cell. What changes is the thickness.", "A free film of polar orthorhombic (Pca2₁) Hf0.5Zr0.5O2 with (001) faces, 8 layers of cations thick, at its crystal's own lattice. What changes is what cancels the polarisation's bound charge.", "A free film of a compound in the phase polar orthorhombic (Pca2₁) with (001) faces, 8 layers of cations thick, at its crystal's own lattice, with 1 × (F⁻ added on the polarisation's positive face and O replaced by F on its negative one) in the cell. What changes is the compound."], "method": "Plane-wave PAW DFT in VASP 6.6.1, with static nuclei and a 600 eV cutoff, on a neutral periodic film of Zr8Hf8O31F2 with 14 Å of vacuum and a dipole correction. It was cut from the crystal's r²SCAN+rVV10 structure (indexed on a cell of 5.249, 5.038 and 5.061 Å at 90.0°, 90.0° and 90.0°), with a face of 5.038 × 5.249 Å at 90.0°. Hf and Zr fill alternate planes, which cross the film. Energies are on a 2×2 k-mesh that is shifted off Γ. Levels are on a 2×2 one with Γ, which can miss a band's edge, and so are HSE06's energies, as differences from r²SCAN+rVV10's. One-shot HSE06 is HSE06's energy and levels on r²SCAN+rVV10's orbitals, without self-consistency. There is no vibrational energy, substrate or electrode. The learned potential PET-MAD, with an electrostatic term of ours, relaxed 768 arrangements of a face on 1 cut of the crystal, with the inside held, and then 26 whole films. It also relaxed 3 starts made from the forms that like films take at another thickness or strain, in a smaller cell or in a like compound, or from its own with Hf and Zr exchanged. With steps from PET-MAD, r²SCAN+rVV10 relaxed 2 structures, and this is the lowest that keeps the phase. The others ended +0.03 eV from it. No larger cell was searched, and no other phase unless this film or a like one fell into it. Every atom was free, with no symmetry. The other functionals' values are single points on that structure and on its crystal's. By our own marks, a film keeps its phase if at most a twentieth of its middle layers' bonds break, as few are new, and as vectors they lie within 0.35 Å of the crystal's on average. A bond that moves by over 1.2 Å counts as broken.", "known_errors": ["We have no measured energy for this sort of ending.", "The crystals' ionisation energies in HSE06, one-shot or self-consistent, against 9 from photoemission on oxides and GaN: 7% off on average (our mark is 10%), and 3 are too large in size; the changes between them are 71% off (mark 50%), and 24 of 27 go the right way. This missed our marks.", "A search with twice the effort, from another seed, found a lower form, by over 0.02 J/m², in 3 of 34 films with an ending or moved ions that keep their phase. The largest gain was 0.09 J/m², or 8% of their mean surface energy.", "The records give the forms so found, but a film with no such start may have missed as much.", "In PBEsol, Quantum ESPRESSO's energies for each area differ from VASP's by 1.1% on average, in 82 of our bare films.", "On average over the 306 of our bare Hf0.5Zr0.5O2 films that had both, one-shot HSE06 differs from self-consistent HSE06 by 0.2% in the energy for each area, +0.05 eV (+0.6%) in the ionisation energy and +0.13 eV (+2.4%) in the gap."], "doubts": ["Some of these results are doubtful; see the notes after them."], "thickness_at_the_crystal's_density_nm": 2.02, "r²SCAN+rVV10_phase": "Of the 70 bonds that its middle has as cut, it has broken 0, and it has made 0 new. As vectors they lie 0.05 Å from the crystal's. The coordination there is 6.8. So it keeps its phase.", "energies": {"about": "The film's energy over that of its crystal and the gases, for the area of its two faces, so it's their mean. The cell takes up 2 HF and gives off 1 H2O, as free molecules at 0 K.", "surface_energy_J_per_m2": {"r²SCAN+rVV10": 1.273, "r²SCAN": 1.061, "PBEsol": 1.03, "LDA": 1.171, "one-shot HSE06": 1.005, "HSE06": 1.003, "spread_as_percent_of_the_main_value": 21}, "the_compound's_usual_phase": "monoclinic (P2₁/c)", "the_film's_energy_over_that_phase's_crystal_and_the_gases_meV_per_cation": {"r²SCAN+rVV10": 301.9, "r²SCAN": 274.2, "PBEsol": 268.4, "LDA": 285.5, "one-shot HSE06": 274.0, "HSE06": 274.1}, "its_own_crystal's_part_of_that_meV_per_cation": {"r²SCAN+rVV10": 39.3, "r²SCAN": 55.3, "PBEsol": 55.8, "LDA": 43.9, "one-shot HSE06": 66.7, "HSE06": 67.1}, "energy_of_the_change_from_the_bare_film_eV": {"for": "each pair of charges", "r²SCAN+rVV10": -1.71, "r²SCAN": -1.327, "PBEsol": -1.197, "LDA": -1.814, "one-shot HSE06": -0.887, "HSE06": -0.876, "methods_agree_on_the_sign": "yes"}}, "r²SCAN+rVV10_stress": {"about": "The film's stress beyond its crystal's, as the mean of its two faces. It's positive where a face would shrink, and x is along the cell's first axis.", "surface_stress_N_per_m": {"xx": 1.92, "yy": -0.38, "xy": 2.16}}, "r²SCAN+rVV10_polarisation": {"the_crystal's_bound_charge_by_formal_charges": "0.91 e on each face of the cell (55 μC/cm²), positive on the bottom", "opposite_charge_of_the_moved_ions_e": 1, "cations'_mean_shift_against_the_anions_along_x_y_and_the_normal_A": {"in_the_crystal": [0.0, 0.0, -0.289], "in_the_film's_middle": [0.001, -0.001, -0.317]}, "about_that_shift": "The film's is the crystal's, plus the mean change in each middle cation's offset from the centre of the 8 anions that are its nearest in the unstrained crystal.", "that_shift_in_the_middle_along_the_crystal's_as_percent_of_it": 110}, "levels_eV": {"the_top's_vacuum_over_the_bottom's": {"r²SCAN+rVV10": 0.79, "r²SCAN": 0.78, "PBEsol": 0.75, "LDA": 0.78, "HSE06": 0.68}, "about_the_edges": "Against the vacuum beside each face. The film's own edges are its last filled and first empty levels, wherever in the film they lie. The crystal's edges are those of the bulk, placed by the mean potential at the middle layers' cations, so they leave out surface states and confinement.", "the_film's_own_edges": {"r²SCAN+rVV10": {"top": {"ionisation_energy": 7.33, "electron_affinity": 3.45}, "bottom": {"ionisation_energy": 6.56, "electron_affinity": 2.68}, "gap": 3.88}, "one-shot HSE06": {"top": {"ionisation_energy": 8.11, "electron_affinity": 2.98}, "bottom": {"ionisation_energy": 7.34, "electron_affinity": 2.21}, "gap": 5.13}, "HSE06": {"top": {"ionisation_energy": 8.1, "electron_affinity": 2.96}, "bottom": {"ionisation_energy": 7.41, "electron_affinity": 2.27}, "gap": 5.14}}, "the_crystal's_edges": {"r²SCAN+rVV10": {"top": {"ionisation_energy": 7.57, "electron_affinity": 2.99}, "bottom": {"ionisation_energy": 6.8, "electron_affinity": 2.22}, "gap": 4.58}, "one-shot HSE06": {"top": {"ionisation_energy": 8.32, "electron_affinity": 2.5}, "bottom": {"ionisation_energy": 7.55, "electron_affinity": 1.72}, "gap": 5.83}, "HSE06": {"top": {"ionisation_energy": 8.26, "electron_affinity": 2.53}, "bottom": {"ionisation_energy": 7.58, "electron_affinity": 1.85}, "gap": 5.73}}}, "r²SCAN+rVV10_structure": {"about": "Coordinations are Hoppe's effective ones, with their weighted bond lengths. An anion's charge is Bader's, with its hydrogens'. A face's anions are those down to 1.2 Å under its outer layer of cations.", "space_group_within_0.05_A": "P1", "its_cut_leaves_two_like_faces": false, "the_crystal": {"coordination": 6.8, "bond_A": 2.139, "bader_charge_e": 2.67, "anions": ["4 O on 3 cations at 2.11 Å, -1.33 e", "4 O on 4 cations at 2.18 Å, -1.34 e"]}, "layers_of_cations_from_the_top": {"coordination": [5.8, 6.7, 6.8, 6.8, 6.8, 6.8, 6.9, 5.3], "bond_A": [2.095, 2.141, 2.141, 2.14, 2.141, 2.141, 2.146, 2.059], "bader_charge_e": [2.64, 2.67, 2.67, 2.67, 2.67, 2.67, 2.67, 2.64]}, "spacings_between_them_A": [2.506, 2.543, 2.524, 2.527, 2.517, 2.511, 2.393], "their_changes_from_the_crystal's_percent": [-1.0, 0.5, -0.2, -0.1, -0.5, -0.8, -5.4], "each_face's_anions_and_any_foreign_ones_inside": {"top": ["1 F on 2 cations at 2.14 Å, -0.77 e", "1 O on 2 cations at 1.98 Å, -1.20 e", "2 O on 3 cations at 2.17 Å, -1.35 e"], "bottom": ["1 F on 2 cations at 2.28 Å, -0.78 e", "2 O on 2 cations at 1.98 Å, -1.27 e", "2 O on 4 cations at 2.19 Å, -1.35 e"]}, "cell_A": [[5.038, 0.0, 0.0], [-0.002, 5.249, 0.0], [0.0, 0.0, 34.1]], "fractional_positions": {"F": "0.4831 0.2805 0.7952; 0.4269 0.1991 0.2048", "O": "0.5077 0.7856 0.7924; 0.9246 0.3702 0.7433; 0.0564 0.8673 0.7398; 0.4529 0.2394 0.7220; 0.5361 0.7467 0.7195; 0.0786 0.6345 0.6656; 0.9270 0.1331 0.6651; 0.4616 0.2672 0.6483; 0.5423 0.7712 0.6474; 0.9249 0.3743 0.5917; 0.0738 0.8754 0.5911; 0.4597 0.2380 0.5737; 0.5425 0.7427 0.5734; 0.0799 0.6339 0.5176; 0.9288 0.1322 0.5171; 0.4607 0.2661 0.4996; 0.5436 0.7700 0.4993; 0.9221 0.3760 0.4441; 0.0770 0.8785 0.4434; 0.4596 0.2386 0.4255; 0.5452 0.7439 0.4250; 0.0911 0.6246 0.3724; 0.9232 0.1270 0.3700; 0.4593 0.2612 0.3519; 0.5480 0.7670 0.3499; 0.0880 0.8882 0.3021; 0.8975 0.4017 0.3014; 0.4355 0.2510 0.2787; 0.5362 0.7495 0.2732; 0.8752 0.1058 0.2399; 0.0789 0.6298 0.2280", "Zr": "0.2933 0.5524 0.7589; 0.7455 0.4676 0.6857; 0.2712 0.5363 0.6102; 0.7363 0.4718 0.5362; 0.2695 0.5372 0.4619; 0.7375 0.4690 0.3883; 0.2690 0.5374 0.3158; 0.7485 0.4550 0.2440", "Hf": "0.7024 0.0238 0.7578; 0.2659 0.9732 0.6840; 0.7307 0.0362 0.6103; 0.2706 0.9715 0.5363; 0.7328 0.0368 0.4624; 0.2698 0.9710 0.3884; 0.7260 0.0412 0.3137; 0.2338 0.9711 0.2451"}}, "notes_on_the_results": {"doubts": ["The bare film leaves this phase, so the energy of the change from it includes that, and is only rough. "]}, "run_times": ["a crystal's r²SCAN+rVV10 relaxation in VASP, with steps from PET-MAD, 2 runs (12 atoms): 219 to 255 s each on 16 vCPUs (AMD EPYC).", "a search of the faces with the learned potential PET-MAD, 5 runs (48 to 49 atoms): 178 to 536 s each on 16 vCPUs (AMD EPYC, Intel Xeon).", "a film's r²SCAN+rVV10 relaxation in VASP, with steps from PET-MAD, 16 runs (48 to 49 atoms): 486 to 4,721 s each on 16 vCPUs (AMD EPYC, Intel Xeon).", "relaxations with the learned potential PET-MAD, 4 runs (48 to 49 atoms): 26 to 77 s each on 8 vCPUs (AMD EPYC, Intel Xeon).", "a film's single points in VASP, in r²SCAN+rVV10, r²SCAN, PBEsol and the LDA, with Bader's charges by critic2, 2 runs (48 to 49 atoms): 1,534 to 1,543 s each on 16 vCPUs (AMD EPYC).", "a film's one-shot HSE06 single point in VASP, after one in r²SCAN+rVV10, 2 runs (48 to 49 atoms): 874 to 1,098 s each on 16 vCPUs (Intel Xeon).", "a film's HSE06 single point in VASP, after one in r²SCAN+rVV10, 2 runs (48 to 49 atoms): 3,926 to 4,825 s each on 32 vCPUs (AMD EPYC, Intel Xeon).", "a crystal's single points in VASP, in r²SCAN+rVV10, r²SCAN, PBEsol and the LDA, with Bader's charges by critic2 (12 atoms): 192 s on 8 vCPUs (AMD EPYC).", "a crystal's one-shot HSE06 single point in VASP, after one in r²SCAN+rVV10, 3 runs (12 atoms): 125 to 210 s each on 8 vCPUs (AMD EPYC).", "a crystal's HSE06 single point in VASP, after one in r²SCAN+rVV10 (12 atoms): 576 s on 16 vCPUs (Intel Xeon).", "a crystal's single points in VASP, in r²SCAN+rVV10, r²SCAN, PBEsol and the LDA, with Bader's charges by critic2, 2 runs (12 atoms): 215 to 322 s each on 16 vCPUs (AMD EPYC).", "a crystal's HSE06 single point in VASP, after one in r²SCAN+rVV10, 2 runs (12 atoms): 929 to 1,308 s each on 32 vCPUs (AMD EPYC).", "a molecule's r²SCAN+rVV10 relaxation in VASP, and its single points in the other functionals, 2 runs (2 to 3 atoms): 457 to 496 s each on 16 vCPUs (AMD EPYC)."]}